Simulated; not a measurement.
{"material": "Im-3m Nb(110) on Fm-3m Pd(111)", "family": "joints between two conductors", "design": {"substrate": "Pd", "film": "Nb", "fit": 1}, "method": "One abrupt interface between two stoichiometric slabs in vacuum, at 0 K, with the film strained to the substrate. Indices are on the axes of each space group's standard setting. Each crystal was relaxed beforehand in r²SCAN+rVV10 in VASP. The learned potential PET-MAD ranked its faces and endings, and with D3 chose the arrangement, and but for magnetic metals and some other magnets set the film's thinning and inner displacements and each slab's far face, which DFT holds as they are. r²SCAN+rVV10 in our DFT code (PAW, 480 eV, dipole correction) relaxed up to 6 Å on each side of the interface, and the same atoms of each slab alone, for up to three pairs of endings. The values are those of the pair with the highest work of separation less the cost of its two cuts, which is the potential's less what the bare slabs gain in DFT.", "check_against_measurements": {"summary": "The works were compared with published values for 30 pairs. The 6 pairs of solid elements, whose values rest on estimated surface energies, were 0.27 J/m² off (root mean square), but the 24 of a metal on a carbide, nitride or boride, mostly measured as liquid drops and then raised by 28% (the median by which the solid metals' calculated surface energies exceed their liquids' measured surface tensions), were 1.3 J/m² too high on average, and their differences hardly beat predicting none (1.15 against 1.26 J/m²). The work functions of 41 faces, nearly all of elements, were 0.31 eV off, and 0.11 eV too low on average. Works between other compounds, and the distance, are unchecked. About a fifth of the library was added after this comparison: most of its magnets, ordered alloys and semimetals, every crystal of over 24 atoms, and those with Pr, Nd or a noble gas.", "properties": {"work of separation": {"bar": "missed, with an error in a change of 1.18 J/m², against a bar of 0.45 and 1.44 for predicting no change", "least_change_taken_as_resolved": "1.45 J/m²"}, "contact potential": {"bar": "missed, with an error in a change of 0.41 eV, against a bar of 0.30 and 0.82 for predicting no change", "least_change_taken_as_resolved": "0.45 eV"}}}, "warnings": ["Nothing tests how far the two crystals would react in time, or whether this interface could be grown. Other faces, endings or oxygen contents can give very different values."], "substrate": {"formula": "Pd", "space_group": "Fm-3m", "lattice_lengths_A": [3.897, 3.897, 3.897], "face": "(111)", "cells_in_the_ending": 1, "outer_planes_before_relaxing": "Pd, Pd at 2.3 Å", "bare_work_function_eV": 5.33}, "film": {"formula": "Nb", "space_group": "Im-3m", "lattice_lengths_A": [3.294, 3.294, 3.294], "face": "(110)", "cells_in_the_ending": 1, "outer_planes_before_relaxing": "Nb, Nb at 2.3 Å", "note": "The lattice lengths are the unstrained crystal's, and the bare levels the strained film's.", "bare_work_function_eV": 4.66}, "fit": "5 cells of Nb(110) on 6 of Pd(111), with [1-13] along [10-1], in 39.5 Å² and 61 atoms; the film is strained by +2.5% and +0.4% in the plane and −2.2% along its normal", "values": {"work_of_separation_J_per_m2": 5.15, "shortest_distance_across_A": 2.44, "contact_potential_eV": -0.67}, "standard_errors": {}, "definitions": {"work_of_separation_J_per_m2": "The energy to part the interface into two relaxed slabs, with the film still strained.", "shortest_distance_across_A": "The shortest distance between an atom of the substrate and one of the film.", "contact_potential_eV": "The film's work function less the substrate's, on the bare faces that join."}, "search": ["the learned potential PET-MAD, with D3's dispersion, relaxed 32 placings, and has a work of separation of 5.12 J/m² for this one"], "other_endings": [], "bonding": "shortest distance across 2.44 Å (Nb–Pd, the film's atom first); contacts within 1.17 times their covalent radii and 0.7 Å of both atoms' shortest: Nb–Pd 32.9 per nm² at 2.44–3.06 Å", "structure": {"cell_A": [[-5.512, 0.0, 0.0], [1.378, -7.16, 0.0], [0.0, 0.0, 35.84]], "symbols": "Pd Pd Pd Pd Pd Pd Pd Pd Pd Pd Pd Pd Pd Pd Pd Pd Pd Pd Pd Pd Pd Pd Pd Pd Pd Pd Pd Pd Pd Pd Pd Pd Pd Pd Pd Pd Nb Nb Nb Nb Nb Nb Nb Nb Nb Nb Nb Nb Nb Nb Nb Nb Nb Nb Nb Nb Nb Nb Nb Nb Nb", "substrate_atoms": 36, "positions_from_the_learned_potential_A": [[-1.38, -3.98, 6.65], [-2.75, -3.19, 8.9], [-4.13, -2.39, 11.13], [-1.38, -3.97, 13.38], [-2.78, -3.18, 15.63], [-2.7, -4.77, 17.9], [-2.75, -1.59, 6.65], [-4.13, -0.8, 8.9], [-5.51, -0.0, 11.13], [-2.75, -1.6, 13.35], [-4.1, -0.82, 15.58], [-4.26, -2.4, 18.01], [-4.13, -3.98, 6.65], [0.0, -3.19, 8.9], [-1.38, -2.39, 11.13], [-4.14, -3.97, 13.36], [-0.02, -3.18, 15.67], [0.03, -4.78, 18.04], [0.0, -1.59, 6.65], [-1.38, -0.8, 8.9], [-2.76, -0.0, 11.13], [0.0, -1.6, 13.36], [-1.39, -0.8, 15.56], [-1.51, -2.32, 17.87], [0.0, -6.36, 6.65], [-1.38, -5.57, 8.9], [-2.76, -4.77, 11.13], [-0.0, -6.36, 13.35], [-1.36, -5.56, 15.63], [-1.37, -7.15, 17.92], [-2.75, -6.36, 6.65], [-4.13, -5.57, 8.9], [0.0, -4.77, 11.13], [-2.75, -6.36, 13.36], [-4.14, -5.53, 15.59], [-4.09, -7.14, 17.69], [-1.28, -5.73, 29.19], [-2.79, -6.44, 27.01], [-1.27, -5.73, 24.7], [-2.8, -6.45, 22.41], [-1.33, -5.69, 20.17], [-3.21, -1.43, 29.19], [-4.72, -2.15, 27.01], [-3.2, -1.43, 24.7], [-4.7, -2.14, 22.43], [-3.15, -1.44, 20.19], [-0.17, -0.0, 29.19], [-1.68, -0.71, 27.01], [1.21, -7.16, 24.7], [-1.69, -0.72, 22.41], [-0.24, -0.01, 20.1], [-3.76, -4.3, 29.19], [0.24, -5.01, 27.01], [-3.75, -4.29, 24.7], [0.24, -5.02, 22.43], [-3.8, -4.32, 20.2], [-0.73, -2.87, 29.19], [-2.24, -3.58, 27.01], [-0.72, -2.86, 24.7], [-2.24, -3.58, 22.43], [-0.64, -2.87, 20.19]], "relaxed_positions_A": [[-1.38, -3.98, 6.65], [-2.75, -3.19, 8.9], [-4.13, -2.39, 11.13], [-1.37, -3.95, 13.37], [-2.76, -3.16, 15.63], [-2.69, -4.75, 17.91], [-2.75, -1.59, 6.65], [-4.13, -0.8, 8.9], [-5.51, 0.0, 11.13], [-2.73, -1.57, 13.36], [-4.08, -0.79, 15.59], [-4.19, -2.4, 17.98], [-4.13, -3.98, 6.65], [0.0, -3.19, 8.9], [-1.38, -2.39, 11.13], [-4.12, -3.95, 13.37], [-0.01, -3.16, 15.65], [0.05, -4.76, 18.03], [0.0, -1.59, 6.65], [-1.38, -0.8, 8.9], [-2.76, 0.0, 11.13], [0.02, -1.58, 13.36], [-1.34, -0.76, 15.59], [-1.46, -2.31, 17.86], [0.0, -6.36, 6.65], [-1.38, -5.57, 8.9], [-2.76, -4.77, 11.13], [0.02, -6.34, 13.36], [-1.35, -5.54, 15.62], [-1.31, -7.13, 17.93], [-2.75, -6.36, 6.65], [-4.13, -5.57, 8.9], [0.0, -4.77, 11.13], [-2.74, -6.34, 13.36], [-4.12, -5.52, 15.62], [-4.03, -7.14, 17.77], [-1.33, -5.68, 29.21], [-2.84, -6.4, 27.02], [-1.32, -5.68, 24.72], [-2.85, -6.41, 22.47], [-1.35, -5.65, 20.19], [-3.26, -1.39, 29.21], [-4.77, -2.1, 27.02], [-3.25, -1.38, 24.72], [-4.76, -2.09, 22.47], [-3.24, -1.38, 20.17], [-0.23, 0.04, 29.21], [-1.74, -0.67, 27.02], [1.16, -7.11, 24.72], [-1.75, -0.67, 22.47], [-0.3, 0.05, 20.18], [-3.81, -4.25, 29.21], [0.19, -4.96, 27.02], [-3.8, -4.25, 24.72], [0.18, -4.97, 22.48], [-3.82, -4.26, 20.2], [-0.78, -2.82, 29.21], [-2.29, -3.53, 27.02], [-0.77, -2.82, 24.72], [-2.29, -3.52, 22.48], [-0.71, -2.83, 20.19]], "largest_force_eV_per_A": 0.032}, "run_times": ["structure search with the learned potential PET-MAD and D3 (61 atoms): 117 s on 16 vCPUs (AMD EPYC).", "r²SCAN+rVV10 relaxation of a slab in our DFT code, 3 runs (25 to 61 atoms): 30 to 139 s each on 16 vCPUs (AMD EPYC, Intel Xeon).", "r²SCAN+rVV10 single point of a slab in our DFT code, 3 runs (25 to 61 atoms): 39 to 175 s each on 16 vCPUs (AMD EPYC)."]}